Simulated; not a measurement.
{"material": "amorphous B₅₆La₃₇Si₇ oxide", "nominal_atomic_percent": {"B": 22.09, "La": 14.6, "O": 60.55, "Si": 2.76}, "how_its_cells_were_made": "The learned potential PET-MAD-S 1.6 cooled 6 melts of about 100 atoms (starting temperature 3500 to 4200 K) at 95 to 110 K/ps, with its pressure corrected to DFT's, to 45% of their starting temperature, and then to 300 K in a few ps. VASP, in r²SCAN+rVV10 without spin, then relaxed each glass's atoms and volume at 0 K. Springs kept the hot anions from pairing. So fast a quench leaves more disorder than a real glass has, and the composition may really crystallise or unmix.", "cell": "Number 1 of 6. One cell's values scatter about the glass's.", "atoms_in_the_cell": {"B": 22, "La": 14, "O": 60, "Si": 3}, "structure": {"method": "A learned potential's quench, last relaxed in r²SCAN+rVV10 by our DFT code.", "cubic_cell_side_angstrom": 10.987, "positions_angstrom": {"B": [[2.02, 0.48, 7.57], [10.31, 3.98, 3.83], [3.34, 6.3, 1.22], [9.57, 3.48, 8.25], [7.04, 7.06, 8.31], [6.33, 1.07, 3.01], [9.62, 10.45, 9.07], [6.47, 3.3, 4.09], [5.48, 3.92, 6.25], [2.03, 5.93, 10.01], [5.79, 4.92, 8.71], [3.01, 7.87, 8.65], [0.29, 2.02, 2.69], [0.68, 8.45, 0.9], [7.09, 7.62, 3.7], [3.04, 4.48, 2.93], [6.62, 5.34, 2.57], [9.19, 8.0, 0.03], [2.53, 7.76, 6.21], [4.16, 0.18, 1.87], [8.4, 8.97, 1.97], [5.18, 10.89, 10.89]], "La": [[1.19, 5.07, 5.84], [3.95, 2.49, 8.37], [10.36, 6.85, 8.65], [6.07, 7.84, 10.99], [3.2, 8.68, 3.04], [5.72, 3.06, 0.8], [3.3, 1.79, 4.21], [1.58, 0.36, 10.67], [10.82, 1.18, 5.95], [5.02, 9.99, 7.95], [9.0, 0.71, 1.02], [8.55, 5.44, 5.6], [8.4, 9.14, 6.67], [10.61, 8.26, 4.19]], "O": [[10.48, 2.97, 9.17], [0.96, 8.26, 2.23], [1.5, 9.1, 0.07], [10.56, 3.22, 2.7], [2.07, 2.64, 10.01], [4.9, 1.16, 2.47], [8.55, 7.11, 10.26], [8.44, 2.77, 7.92], [9.84, 9.19, 8.61], [2.32, 4.13, 4.05], [2.93, 5.79, 2.44], [3.05, 0.27, 8.49], [8.08, 6.73, 7.51], [7.64, 1.88, 10.31], [6.21, 1.99, 4.18], [5.82, 8.32, 4.04], [4.23, 10.33, 4.47], [6.0, 10.2, 10.09], [6.68, 8.34, 8.42], [3.88, 3.58, 2.37], [6.45, 4.04, 5.26], [8.42, 9.1, 0.53], [0.75, 0.42, 8.01], [7.16, 1.57, 1.99], [10.33, 5.35, 3.88], [10.01, 3.37, 5.04], [10.53, 6.94, 6.28], [2.33, 1.0, 6.33], [2.85, 0.06, 2.1], [0.24, 1.31, 1.52], [2.88, 6.47, 6.26], [2.04, 6.92, 9.05], [1.68, 3.65, 7.69], [10.51, 7.82, 0.34], [7.46, 8.06, 2.33], [4.08, 8.18, 9.34], [4.07, 7.42, 1.23], [2.76, 8.52, 7.41], [1.99, 8.33, 5.08], [4.85, 10.2, 1.12], [4.37, 3.21, 6.11], [6.32, 6.13, 9.09], [2.88, 5.71, 0.04], [6.8, 3.96, 2.93], [10.19, 10.98, 10.17], [5.85, 4.66, 7.36], [9.88, 4.64, 7.63], [6.16, 1.34, 8.09], [6.29, 5.55, 1.3], [6.85, 6.17, 3.63], [5.25, 4.08, 9.6], [8.6, 0.19, 8.35], [0.91, 1.57, 3.83], [10.08, 10.16, 5.46], [6.67, 10.75, 3.46], [6.36, 10.03, 6.02], [8.17, 7.77, 4.66], [4.56, 1.1, 10.68], [9.29, 9.68, 2.64], [0.94, 5.08, 9.82]], "Si": [[5.79, 9.9, 4.51], [1.04, 3.54, 9.17], [7.63, 1.54, 8.74]]}}, "density": {"method": "The volume that VASP's r²SCAN+rVV10 gave after the learned potential's quench.", "known_error": "It was 4% from the measured density (root mean square) in 45 oxide glasses and dense films.", "g_per_cm3": 4.04}, "thermal_conductivity": {"method": "Calculated by the harmonic theory of Allen and Feldman, in r²SCAN+rVV10 without spin, by our plane-wave PAW DFT code. That relaxed the cell's atoms again at its volume, to 0.003 eV/Å, and found its force constants by perturbation theory, at 500 eV and Γ. They were interpolated to 4×4×4 wavevectors, with the long-ranged forces of the Born charges. A mode's diffusivity sums its couplings to the others by the heat flux, and we gave that sum's delta function a Gaussian's standard deviation of 1.4 meV, which is four spacings of the lower half of the modes. The modes have Bose–Einstein statistics, and the structure is frozen at every temperature. Anharmonicity, the long free paths of sound waves, any electrons' heat and a film's interfaces are left out.", "known_error": "It usually reads low, and it failed its check on films. For about 55 bulk oxide glasses at room temperature, it gave a median 0.8 of the measured value, and 0.65 to 1.1 for eight in ten. About a quarter of those were measured as diffusivities, which we multiplied by our own heat capacities. For 19 oxide and nitride films the median was 0.8 too, but that range was 0.5 to 1.6, and it predicted the changes between one laboratory's films no better than assuming none. In–Zn and In–Ga–Zn oxides read 0.45 to 0.75, and no oxide of Hf or Zr could be checked. Other temperatures are nearly unchecked, and the cold values can be much lower still, as Si₃N₄'s was at 100 K.", "cautions": ["Some of these results are doubtful; see the notes after them."], "at_300_k_w_per_m_k": 0.532, "along_x_y_and_z_at_300_k_w_per_m_k": [0.481, 0.552, 0.563], "by_temperature_w_per_m_k": {"100 K": 0.329, "150 K": 0.413, "200 K": 0.467, "250 K": 0.504, "300 K": 0.532, "400 K": 0.572, "500 K": 0.6, "600 K": 0.619}, "notes_on_the_results": {"cautions": ["In this cell, some interpolated modes away from Γ are imaginary, and are left out."]}}, "dielectric_response": {"method": "Perturbation theory in r²SCAN+rVV10 by our DFT code, on a shifted 2×2×2 mesh, with the ions' part from the harmonic modes at Γ. One soft mode can dominate that part in a cell.", "known_error": "These weren't themselves checked against measurements. In 356 oxide cells both constants were a median 2% above those of a method in VASP, whose static constant erred by about 25% against measured oxides. That one was 1.6 to 1.8 times too high for five of nine films with much La or Zr, and only 0.4 to 0.6 of the four highest measured constants, those of Nb₂O₅, SrTa₂O₆, LaLuO₃ and a bismuth borate.", "electronic_dielectric_constant": 3.02, "static_dielectric_constant": 11.0, "mean_born_charges_e": {"B": 2.27, "La": 3.98, "O": -1.92, "Si": 3.24}}, "run_times": ["r²SCAN+rVV10 relaxation, perturbation theory with a field and Allen–Feldman sums in our DFT code (99 atoms): 453 s on 16 vCPUs (AMD EPYC)."]}